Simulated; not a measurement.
{"formula": "RhPTe", "space_group": "Pca2_1", "property": "electric field gradients and quadrupole couplings", "method": {"name": "r²SCAN", "program": "dft", "known_error": "In our tests on 74 crystals, 83 quadrupole couplings of various elements lay typically 10% from the measured ones, and within 25% four times in five, though small ones can be far off."}, "notes": ["The gradients are for atoms at rest. Vzz is the tensor's principal value of largest size.", "Spin–orbit coupling is left out, which can move the gradients at and beside Te. In our tests it moved some heavy elements' by next to nothing, and Bi's in Bi₂Se₃ by over half."], "caution": "The crystal's structure or ground state is in some doubt; see the notes after the results.", "structure": {"cell": {"a": 6.064, "b": 6.105, "c": 6.059}, "sites": [["Rh", "4a", 0.0196, 0.2226, 0], ["P", "4a", 0.1216, 0.1184, 0.3709], ["Te", "4a", 0.1162, 0.6417, 0.1094]], "relaxed_in": "r²SCAN", "starting_structure": "a calculated one from the Alexandria database"}, "values": {"sites": {"Rh": {"Vzz_1e21_V_per_m2": -4.17, "asymmetry": 0.3}, "P": {"Vzz_1e21_V_per_m2": 8.12, "asymmetry": 0.13, "Vzz_axis": "towards a neighbouring Te"}, "Te": {"Vzz_1e21_V_per_m2": 21.5, "asymmetry": 0.11}}}, "ground_state": {"method": "r²SCAN", "program": "dft", "energy_above_hull_meV_per_atom": 23, "magnetic_order": "none"}, "notes_on_the_results": {"notes": ["Among the atoms of P, Vzz lies along 4 different directions.", "By Löwdin's projections, P's p orbital along the axis of Vzz holds 0.97 electrons, and the two across it 1.25 each on average. These counts move charge from anions to cations, so they compare only between sites with like neighbours, and to about 0.03 electron. In our tests such counts followed large changes of a gradient, but not always those of about 10%.", "The remaining notes are on the crystal's structure and ground state.", "The crystal lies 23 meV per atom above another structure of this formula, one from Alexandria in space group Pbca.", "Without spin–orbit coupling, a narrow gap in r²SCAN of a compound of Sb, Te, Hg or Tl can be too wide as well as too narrow."]}, "run_times": {"this_property": ["r²SCAN single point with electric field gradients (12 atoms, 200 k-points): 24 s on 4 vCPUs (Intel Xeon).", "r²SCAN single point (12 atoms, 200 k-points): 38 s on 4 vCPUs (Intel Xeon).", "Together these used 4.1 vCPU-minutes."]}}